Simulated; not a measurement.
{"formula": "MgRhPdCu", "space_group": "F-43m", "property": "optical response and colour of a metal", "method": {"name": "r²SCAN", "program": "dft", "known_error": "In our tests on 21 metals, its reflectance near 633 nm missed the measured one by 4 percentage points in the median, but by 19 to 28 in copper, TiN and AuAl₂, and in an earlier test by 38 in VN."}, "notes": ["The spectrum is that of independent particles, without local fields or spin–orbit coupling. The free electrons' damping isn't calculated, but taken as 0.1 eV. The transitions between bands are smeared by 0.1 eV, and their lifetimes, which would smooth peaks and dips, are left out.", "A reflectance is a flat surface's at normal incidence, and the colour is that of its mirror reflection in daylight. They and ε are means over polarisations. The film is free-standing and has that mean ε, and the sunlight is AM1.5G. The sphere is far smaller than the wavelength, and a value for a range is a mean over photon energy.", "r²SCAN puts the filled d bands of Cu too high, so any transitions from them begin too low, in a true metal by some tenths of an eV.", "The lowest plasmon is taken as the first energy at which ε₁ rises through zero with an ε₂ under 2, or under 5 if that zero is sharp. The strongest peak of energy loss can lie far higher. Over 8 eV ε₁ often grazes zero, so the plasmon can be many eV wide, and another zero could have counted. Its energy hasn't been tested against measurement."], "values": {"unscreened_plasma_energy_of_free_electrons_eV": 4.9, "lowest_plasmon_eV": 15.68, "interband_onset_eV": null, "reflectance_percent": {"450 nm": 58, "550 nm": 61, "633 nm": 62, "650 nm": 62}, "permittivity_at_633_nm": {"ε1": -6.5, "ε2": 23}, "interband_ε2": {"0.5 eV": 38, "0.75 eV": 40, "1 eV": 33, "1.25 eV": 24, "1.5 eV": 23, "2 eV": 21, "3 eV": 10, "5 eV": 4.9}, "plasmonic_quality_−ε1/ε2_at_633_nm": 0.29, "colour_CIELAB": {"L*": 82, "a*": 0, "b*": 2, "C*": 2}, "sunlight_absorbed_by_an_opaque_piece_percent": 38, "daylight_through_a_10_nm_film_percent": 23, "absorption_of_a_small_sphere_in_water_um2_per_um3": {"400 to 700 nm": 17, "700 to 1350 nm": 5.4}, "mean_interband_ε2_from_800_to_2500_nm": 31}, "structure": {"cell": {"a": 6.062}, "sites": [["Mg", "4a", 0, 0, 0], ["Rh", "4c", 0.25, 0.25, 0.25], ["Pd", "4d", 0.75, 0.75, 0.75], ["Cu", "4b", 0.5, 0.5, 0.5]], "relaxed_in": "r²SCAN", "starting_structure": "a calculated one from the Alexandria database"}, "ground_state": {"method": "r²SCAN", "program": "dft", "energy_above_hull_meV_per_atom": 91, "magnetic_order": "none"}, "notes_on_the_results": {"notes": ["The mean ε₁ first rises through zero at 7.31 eV, but with an ε₂ of 2.0 that is too damped to count as a plasmon. With such a loss a zero counts only if its width is under a fifth of its energy, and this one's width is 2.89 eV. The lowest zero that is sharp, or has little loss, is the plasmon at 15.68 eV.", "The mean ε₂ of the transitions between bands is already over 1 at 0.3 eV, the lowest energy that is looked at, so no onset is given. A clear window, in which it stays under 1 just above the plasmon, is looked for only where the plasmon lies under 5 eV.", "The absorption of a small sphere of it in water has no strong, clear peak between 0.5 and 5 eV, but rises to 88 μm² per μm³ by 5 eV. The sphere's plasmon needs ε₁ near −3.5 and a small ε₂."]}, "run_times": {"this_property": ["r²SCAN single point with independent-particle optics (4 atoms, 10×10×10 k-mesh, 61 bands, k·p interpolation between the k-points): 43 s on 4 vCPUs (Intel Xeon)."]}}